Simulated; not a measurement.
{"formula": "BiScO3", "space_group": "R3m", "property": "piezoelectric response", "method": {"name": "r²SCAN, from the Berry phases and stresses of strained cells, the Born charges and the vibrations at Γ, at 0 K", "program": "dft", "known_error": "In our tests of r²SCAN on three crystals like wurtzite, d₃₃ was 2 to 20% from the measured one, and a soft crystal's coefficients, or those whose electrons' and atoms' parts largely cancel, can be much further off."}, "notes": ["The coefficients are the independent ones of one domain, in Voigt's notation, with x along a and y in the plane of a and b. e is for a held strain, and d for a free crystal. Both change sign in the inverted crystal.", "The values leave out spin–orbit coupling.", "The remaining notes are on the crystal's structure and ground state.", "With spin–orbit coupling a gap in r²SCAN is usually too narrow, so it needn't be nearer the real one than the gap without."], "values": {"largest_longitudinal_e_C_per_m2": 2.23, "largest_longitudinal_d_pC_per_N": 31.2, "largest_shear_d_pC_per_N": 64.3, "size_of_hydrostatic_d_pC_per_N": 13.3, "largest_longitudinal_g_mV_m_per_N": 151, "largest_thickness_coupling_k2_percent": 23.5, "largest_shear_thickness_coupling_k2_percent": 41.2, "largest_clamped_film_e31f_C_per_m2": 1.83, "largest_harvesting_figure_GPa": 17.6, "e_C_per_m2": {"e15": 1.65, "e22": -0.49, "e31": 1.21, "e33": 1.13}, "d_pC_per_N": {"d15": 61.9, "d22": -8.7, "d31": 3.5, "d33": 6.3}, "elastic_constants_GPa": {"C11": 187, "C12": 83.0, "C13": 41.9, "C33": 133, "C44": 28.7, "C14": -6.9}}, "structure": {"cell": {"a": 5.847, "c": 7.436}, "sites": [["Bi", "3a", 0, 0, 0], ["Sc", "3a", 0, 0, 0.4091], ["O", "9b", 0.1545, 0.8455, 0.198]], "relaxed_in": "r²SCAN", "starting_structure": "a calculated one from the Open Quantum Materials Database"}, "ground_state": {"method": "r²SCAN", "program": "dft", "energy_above_hull_meV_per_atom": 47, "magnetic_order": "none"}, "notes_on_the_results": {"notes": ["The longitudinal e is largest in size along (x, y, z) = (0.00, −0.79, 0.61), at +2.23 C/m². Of that, −0.29 comes from the electrons with the atoms held, and +2.52 from the atoms' shifts.", "A plate's most nearly longitudinal thickness vibration has a coupling k² of up to 23.5%, with the plate's normal along (x, y, z) = (0.00, −0.68, 0.74). Along it, the static permittivity with the cell held is 13.8, and the stiffness against stretching is 121 GPa. A shear thickness vibration's k² is up to 41.2%, with the normal along a. Its motion is along (x, y, z) = (0.00, 0.21, 0.98), with an e of 1.72 C/m² in size and a stiffness at zero field of 26.9 GPa. The static permittivity along that normal is 17.7.", "In a film that its substrate holds in the plane, the transverse coefficient e₃₁,f, which is the charge on its faces for a stretch in the plane, is up to 1.83 C/m² in size, with the film's normal along (x, y, z) = (0.50, 0.73, 0.47). With that normal, e₃₁,f is −1.83 C/m² for a stretch along (x, y, z) = (−0.17, −0.45, 0.88), against −0.41 for one across that. Of the −1.83, +0.38 comes from the electrons with the atoms held, and −2.21 from the atoms' shifts. The harvesting figure e₃₁,f²/ε is up to 17.6 GPa, with the normal along (x, y, z) = (0.84, 0.00, 0.54), where e₃₁,f is 1.80 C/m² in size and the film's relative permittivity is 20.7.", "In size, the largest longitudinal d is 31.2 pC/N, along (x, y, z) = (0.00, −0.84, 0.55). The largest voltage coefficient g of a plate with electrodes on its faces, which is d over the free crystal's permittivity, both along its normal, is 151 mV m/N, along (x, y, z) = (0.00, −0.72, 0.69). The largest shear coefficient of any cut is 64.3 pC/N in size, with the field along a, and the shear in a plane that contains the field. The hydrostatic coefficient, which is the polarisation that an equal pressure on all sides gives, is 13.3 pC/N in size. For a field along the polar axis, in whichever sense gives the larger result, the least of the three principal strain coefficients is 3.5 pC/N, so the crystal swells in every direction.", "The remaining notes are on the crystal's structure and ground state.", "Another structure of this formula, one from the Materials Project in space group C2/c, lies 22 meV per atom below the crystal.", "Without spin–orbit coupling, a wide gap in r²SCAN of an oxide of Bi is typically within about 10% of the measured edge of absorption."]}, "run_times": {"this_property": ["r²SCAN DFPT Γ-point phonons, permittivity and Born charges with their ground state (5 atoms, 128 k-points, further k-points of its own for the field's response): 29 s on 4 vCPUs (Intel Xeon).", "r²SCAN single point with Berry-phase polarisation, 5 runs (5 atoms, 6×6×6 k-mesh): 9 to 10 s each on 4 vCPUs (Intel Xeon), summing to 46 s.", "Together these used 5.0 vCPU-minutes."]}}